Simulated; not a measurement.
{"formula": "BaTe", "space_group": "Fm-3m", "property": "relaxed structure and ground state", "method": {"name": "rev-vdW-DF2", "program": "VASP 6.6.1", "in_general": "The crystal is relaxed with density functional theory in VASP, a plane-wave PAW code, using rev-vdW-DF2, a nonlocal van der Waals functional, with spin. DFT starts from a learned potential's guess (PET-MAD or PET-OMat) where that lies near the starting structure, and from the starting structure too where the guess goes far. A few collinear magnetic orders are tried wherever a moment survives, and the relaxation keeps the starting symmetry unless such an order lowers it. All this is at 0 K, for perfectly ordered crystals, without zero-point energy, spin–orbit coupling or a Hubbard U. VASP gives the energies, forces and stresses, and our own optimiser moves the atoms and the cell, with the stress corrected for the finite cutoff.", "caveats": ["Spin–orbit coupling, which is left out, may narrow this gap. In our tests on 257 tellurides, pooled over methods from PBE and r²SCAN to hybrids and G₀W₀, it took 0.2 eV off the gap in the median, and up to 0.6."]}, "structure": {"cell": {"a": 6.998}, "sites": [["Ba", "4a", 0, 0, 0], ["Te", "4b", 0.5, 0.5, 0.5]], "relaxed_in": "rev-vdW-DF2", "starting_structure": "a measured one from the Crystallography Open Database", "before_relaxation": {"space_group": "Fm-3m", "cell": {"a": 6.986}, "sites": [["Ba", "4a", 0, 0, 0], ["Te", "4b", 0.5, 0.5, 0.5]]}}, "values": {"volume_Å3_per_atom": 42.83, "density_g_per_cm3": 5.14, "formation_energy_eV_per_atom": -1.843, "band_gap_eV": 1.54, "least_direct_gap_eV": 1.89, "magnetic_order": "none"}, "measured": ["Measured at an unlisted temperature: a = 6.986 Å (Wyckoff, Crystal Structures, volume 1, 1963; COD 9008602). The relaxed volume is 0.5% larger."], "notes_on_the_results": {"notes": ["Relaxed BaTe: space group Fm-3m, 2 atoms in the primitive cell, 42.83 Å³ per atom, 5.14 g/cm³", "Neighbours: Ba has 6 Te at 3.50 Å [BaTe₆ octahedron]. Te has 6 Ba at 3.50 Å.", "Formation energy: −1.843 eV per atom, from bcc Ba (space group Im-3m) and trigonal Te (space group P3_121).", "Magnetism: no moments survive from a start with parallel spins.", "Band gap (rev-vdW-DF2): 1.54 eV, indirect, from Γ to X. The least direct gap is 1.89 eV, at X. Spin–orbit coupling, which is left out, may narrow this gap. In our tests on 257 tellurides, pooled over methods from PBE and r²SCAN to hybrids and G₀W₀, it took 0.2 eV off the gap in the median, and up to 0.6."]}, "run_times": {"this_calculation": ["VASP, rev-vdW-DF2 single point (2 atoms, 4×4×4 k-mesh, spin-polarised, light settings): 11 s on 16 vCPUs (Intel Xeon).", "The learned potential PET-OMat, finite-difference Hessian to precondition DFT's relaxation, 2 runs (2 atoms): 7 to 8 s each on 4 vCPUs (AMD EPYC).", "VASP, rev-vdW-DF2 relaxation, 2 runs (2 atoms, 3 steps): 21 s (4×4×4 k-mesh) and 37 s (6×6×6 k-mesh) on 16 vCPUs.", "VASP, rev-vdW-DF2 single point with band energies (2 atoms, 5×5×5 k-mesh, bands at 65 k-points): 29 s on 16 vCPUs (Intel Xeon).", "Together these used 27 vCPU-minutes."]}}